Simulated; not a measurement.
{"material": "P6₄22 TaSi₂(0001) on Pnma SrNbO₃(010)", "family": "joints between two conductors", "design": {"substrate": "SrNbO3", "film": "TaSi2", "fit": 1}, "method": "One abrupt interface between two stoichiometric slabs in vacuum, at 0 K, with the film strained to the substrate. Indices are on the axes of each space group's standard setting. Each crystal was relaxed beforehand in r²SCAN+rVV10 in VASP. The learned potential PET-MAD ranked its faces and endings, and with D3 chose the arrangement, and but for magnetic metals and some other magnets set the film's thinning and inner displacements and each slab's far face, which DFT holds as they are. r²SCAN+rVV10 in our DFT code (PAW, 480 eV, dipole correction) relaxed up to 6 Å on each side of the interface, and the same atoms of each slab alone, for up to three pairs of endings. The values are those of the pair with the highest work of separation less the cost of its two cuts, which is the potential's less what the bare slabs gain in DFT.", "check_against_measurements": {"summary": "The works were compared with published values for 30 pairs. The 6 pairs of solid elements, whose values rest on estimated surface energies, were 0.27 J/m² off (root mean square), but the 24 of a metal on a carbide, nitride or boride, mostly measured as liquid drops and then raised by 28% (the median by which the solid metals' calculated surface energies exceed their liquids' measured surface tensions), were 1.3 J/m² too high on average, and their differences hardly beat predicting none (1.15 against 1.26 J/m²). The work functions of 41 faces, nearly all of elements, were 0.31 eV off, and 0.11 eV too low on average. Works between other compounds, and the distance, are unchecked. About a fifth of the library was added after this comparison: most of its magnets, ordered alloys and semimetals, every crystal of over 24 atoms, and those with Pr, Nd or a noble gas.", "properties": {"work of separation": {"bar": "missed, with an error in a change of 1.18 J/m², against a bar of 0.45 and 1.44 for predicting no change", "least_change_taken_as_resolved": "1.45 J/m²"}, "contact potential": {"bar": "missed, with an error in a change of 0.41 eV, against a bar of 0.30 and 0.82 for predicting no change", "least_change_taken_as_resolved": "0.45 eV"}}}, "warnings": ["SrNbO₃ is taken to have no magnetic order, and so has no spin here, whether or not r²SCAN would give it a moment.", "Nothing tests how far the two crystals would react in time, or whether this interface could be grown. Other faces, endings or oxygen contents can give very different values."], "substrate": {"formula": "SrNbO3", "space_group": "Pnma", "lattice_lengths_A": [5.676, 8.051, 5.684], "face": "(010)", "cells_in_the_ending": 1, "outer_planes_before_relaxing": "Nb₂O₄, Sr₂O₂ at 2.1 Å", "on_the_relaxed_bare_face": "each element's outermost atom lies at a depth of 0.0 Å for O, 0.1 Å for Nb and 1.9 Å for Sr", "bare_work_function_eV": 2.02}, "film": {"formula": "TaSi2", "space_group": "P6_422", "lattice_lengths_A": [4.767, 4.767, 6.553], "face": "(0001)", "cells_in_the_ending": 1, "outer_planes_before_relaxing": "TaSi₂, TaSi₂ at 2.2 Å", "on_the_relaxed_bare_face": "each element's outermost atom lies at a depth of 0.0 Å for Si and 0.2 Å for Ta", "note": "The lattice lengths are the unstrained crystal's, and the bare levels the strained film's.", "bare_work_function_eV": 4.25}, "fit": "5 cells of TaSi₂(0001) on 3 of SrNbO₃(010), with [1-100] along [10-1], in 96.8 Å² and 180 atoms; the film is strained by +1.1% and −2.7% in the plane and +0.5% along its normal", "values": {"work_of_separation_J_per_m2": 2.73, "shortest_distance_across_A": 2.15, "contact_potential_eV": 2.23}, "standard_errors": {}, "definitions": {"work_of_separation_J_per_m2": "The energy to part the interface into two relaxed slabs, with the film still strained.", "shortest_distance_across_A": "The shortest distance between an atom of the substrate and one of the film.", "contact_potential_eV": "The film's work function less the substrate's, on the bare faces that join."}, "search": ["the learned potential PET-MAD, with D3's dispersion, relaxed 32 placings of 2 pairs of endings, and has a work of separation of 2.84 J/m² for this one", "SrNbO₃ ends, before relaxing and in one cell of its face, in Nb₂O₄, Sr₂O₂ at 2.1 Å", "TaSi₂ ends, before relaxing and in one cell of its face, in TaSi₂, TaSi₂ at 2.2 Å", "TaSi₂ is chiral, and the search may have laid it in either hand"], "other_endings": ["in the same DFT with SrNbO₃ ending in Sr₂O₂, Nb₂O₄ at 2.0 Å, which ranks 1.19 J/m² behind: contact potential +1.94 eV and work of separation 1.54 J/m², with a bare work function of 2.31 eV for SrNbO₃ and Ta–O nearest across (its joined cell's furthest atom, of O, moved 0.62 Å)"], "bonding": "shortest distance across 2.15 Å (Ta–O, the film's atom first); contacts within 1.17 times their covalent radii and 0.7 Å of both atoms' shortest: Ta–O 5.2 per nm² at 2.15–2.31 Å, Si–Nb 10.3 per nm² at 2.51–2.73 Å", "structure": {"cell_A": [[5.676, 5.684, 0.0], [-11.352, 5.684, 0.0], [0.0, 0.0, 38.4]], "symbols": "Sr Sr O O O O Nb Nb O O Sr Sr O O O O Nb Nb O O Sr Sr O O O O Nb Nb O O Sr Sr O O O O Nb Nb O O Sr Sr O O O O Nb Nb O O Sr Sr O O O O Nb Nb O O Sr Sr O O O O Nb Nb O O Sr Sr O O O O Nb Nb O O Sr Sr O O O O Nb Nb O O Ta Si Si Ta Si Si Ta Si Si Ta Si Si Ta Si Si Ta Si Si Ta Si Si Ta Si Si Ta Si Si Ta Si Si Ta Si Si Ta Si Si Ta Si Si Ta Si Si Ta Si Si Ta Si Si Ta Si Si Ta Si Si Ta Si Si Ta Si Si Ta Si Si Ta Si Si Ta Si Si Ta Si Si Ta Si Si Ta Si Si Ta Si Si Ta Si Si Ta Si Si Ta Si Si", "substrate_atoms": 90, "positions_from_the_learned_potential_A": [[-0.15, 8.43, 7.71], [-8.66, 5.77, 7.71], [-2.75, 8.24, 7.55], [-5.61, 5.96, 7.55], [-7.25, 4.4, 9.39], [-4.41, 9.8, 9.38], [-5.69, 5.67, 9.53], [-2.85, 8.53, 9.53], [-4.13, 6.96, 9.72], [-1.28, 7.25, 9.73], [-5.59, 8.52, 11.61], [-2.76, 5.69, 11.61], [-2.87, 8.73, 11.55], [-5.7, 5.47, 11.55], [-1.35, 7.17, 13.4], [-4.19, 7.05, 13.39], [-2.82, 8.52, 13.62], [-5.64, 5.67, 13.61], [-4.3, 9.88, 13.6], [-7.14, 4.31, 13.7], [-5.71, 2.87, 15.79], [-8.52, 5.69, 15.62], [-2.88, 8.37, 15.56], [-5.58, 5.8, 15.55], [-6.96, 4.13, 17.7], [-4.24, 10.07, 17.08], [-5.72, 5.74, 17.75], [-2.89, 8.58, 17.8], [-4.65, 7.51, 17.75], [-1.4, 7.1, 17.31], [-5.83, 8.43, 7.71], [2.7, 5.77, 7.71], [-8.43, 8.24, 7.55], [0.06, 0.28, 7.55], [4.1, 4.4, 9.39], [1.27, 4.12, 9.38], [5.66, 5.67, 9.53], [2.82, 2.85, 9.53], [-9.8, 6.96, 9.72], [-6.96, 7.25, 9.73], [0.08, 2.84, 11.61], [-8.43, 5.69, 11.61], [2.81, 3.05, 11.55], [-5.7, 11.15, 11.55], [-7.02, 7.16, 13.39], [-9.87, 7.05, 13.21], [-8.51, 8.53, 13.57], [-11.32, 5.68, 13.57], [1.37, 4.23, 13.59], [4.22, 4.32, 13.68], [-5.64, 8.5, 15.65], [2.81, 5.71, 15.64], [-8.73, 8.23, 15.41], [0.24, 0.29, 15.42], [4.26, 4.27, 16.97], [1.4, 4.12, 17.06], [-5.69, 11.34, 17.58], [2.86, 2.88, 17.58], [-9.92, 7.1, 17.76], [-7.23, 7.09, 17.14], [-0.15, 2.75, 7.71], [-2.98, 5.77, 7.71], [-2.75, 2.55, 7.55], [0.06, 5.96, 7.55], [-1.57, 4.4, 9.39], [-4.41, 4.12, 9.38], [-0.02, 5.67, 9.53], [-2.85, 2.85, 9.53], [1.55, 6.96, 9.72], [-1.28, 1.56, 9.73], [-5.59, 2.84, 11.61], [2.92, 5.69, 11.61], [-2.87, 3.05, 11.55], [-0.03, 5.47, 11.55], [-1.36, 1.48, 13.39], [1.49, 7.05, 13.37], [-2.84, 2.85, 13.61], [0.02, 5.69, 13.62], [-4.31, 4.2, 13.6], [-1.47, 4.33, 13.71], [0.0, 2.84, 15.59], [-2.8, 5.67, 15.81], [-2.92, 2.71, 15.54], [0.08, 5.86, 15.56], [-1.53, 4.39, 17.69], [-4.24, 4.24, 17.26], [0.08, 5.63, 17.8], [-2.78, 2.78, 17.74], [1.87, 6.66, 17.77], [-1.26, 1.45, 17.12], [-7.07, 9.92, 30.75], [-4.42, 9.11, 30.85], [1.64, 5.06, 30.85], [2.01, 3.67, 28.64], [3.94, 5.61, 28.64], [-6.74, 8.56, 28.64], [2.57, 5.94, 26.49], [5.19, 5.24, 26.47], [-7.99, 8.92, 26.47], [-7.07, 9.93, 24.24], [-4.37, 9.14, 24.29], [1.57, 5.04, 24.29], [2.01, 3.68, 22.13], [3.91, 5.65, 22.09], [-6.7, 8.52, 22.1], [2.5, 6.06, 19.82], [-6.15, 10.83, 19.99], [-7.99, 9.02, 19.99], [0.87, 7.65, 30.75], [-2.15, 1.15, 30.85], [-1.77, 8.47, 30.85], [-1.4, 7.08, 28.64], [-5.14, 3.34, 28.64], [1.21, 6.28, 28.64], [-6.51, 3.67, 26.49], [-3.89, 2.97, 26.47], [-0.04, 6.65, 26.47], [0.87, 7.65, 24.25], [-2.1, 1.17, 24.31], [-1.84, 8.46, 24.3], [-1.4, 7.09, 22.17], [-5.18, 3.38, 22.15], [1.22, 6.28, 22.06], [-6.56, 3.77, 19.91], [-3.94, 3.0, 20.01], [-0.1, 6.87, 20.0], [-0.26, 3.1, 30.75], [-8.96, 7.97, 30.85], [-2.9, 3.93, 30.85], [-2.53, 2.53, 28.64], [-0.6, 4.47, 28.64], [0.08, 1.74, 28.64], [-1.97, 4.81, 26.49], [0.65, 4.1, 26.47], [-1.18, 2.1, 26.47], [-0.26, 3.11, 24.25], [-8.91, 8.0, 24.29], [-2.97, 3.9, 24.31], [-2.54, 2.54, 22.16], [-0.59, 4.48, 22.08], [0.08, 1.72, 22.1], [-1.91, 4.73, 19.91], [0.68, 3.99, 19.92], [-1.21, 2.16, 19.92], [-8.21, 5.38, 30.75], [-5.56, 4.56, 30.85], [0.5, 0.51, 30.85], [-4.8, 10.49, 28.64], [-8.54, 6.75, 28.64], [-7.87, 4.01, 28.64], [-9.91, 7.08, 26.49], [-7.29, 6.38, 26.47], [-3.45, 10.06, 26.47], [-8.21, 5.38, 24.25], [-5.5, 4.59, 24.31], [0.43, 0.49, 24.29], [-4.81, 10.49, 22.13], [-8.56, 6.77, 22.1], [-7.88, 4.01, 22.08], [-9.91, 7.09, 19.88], [-7.26, 6.33, 19.93], [-3.47, 10.19, 19.93], [-3.67, 6.51, 30.75], [-1.02, 5.7, 30.85], [-6.31, 7.34, 30.85], [-5.94, 5.94, 28.64], [-4.0, 7.88, 28.64], [-3.33, 5.15, 28.64], [-5.37, 8.22, 26.49], [-2.75, 7.52, 26.47], [-4.58, 5.51, 26.47], [-3.67, 6.52, 24.25], [-0.95, 5.71, 24.3], [-6.38, 7.31, 24.3], [-5.93, 5.95, 22.16], [-4.01, 7.89, 22.06], [-3.29, 5.11, 22.14], [-5.3, 8.11, 19.83], [-2.69, 7.31, 19.99], [-4.52, 5.49, 20.0]], "relaxed_positions_A": [[-0.15, 8.43, 7.71], [-8.66, 5.77, 7.71], [-2.75, 8.24, 7.55], [-5.61, 5.96, 7.55], [-7.25, 4.4, 9.39], [-4.41, 9.8, 9.38], [-5.69, 5.67, 9.53], [-2.85, 8.53, 9.53], [-4.13, 6.96, 9.72], [-1.28, 7.25, 9.73], [-5.59, 8.52, 11.61], [-2.76, 5.69, 11.61], [-2.87, 8.73, 11.55], [-5.7, 5.47, 11.55], [-1.35, 7.17, 13.35], [-4.19, 7.04, 13.38], [-2.82, 8.51, 13.63], [-5.64, 5.67, 13.61], [-4.3, 9.87, 13.62], [-7.14, 4.32, 13.69], [-5.7, 2.88, 15.84], [-8.49, 5.69, 15.62], [-2.85, 8.34, 15.55], [-5.59, 5.8, 15.55], [-6.95, 4.12, 17.69], [-4.22, 10.06, 17.08], [-5.74, 5.77, 17.79], [-2.89, 8.56, 17.83], [-4.63, 7.49, 17.74], [-1.41, 7.1, 17.39], [-5.83, 8.43, 7.71], [2.7, 5.77, 7.71], [-8.43, 8.24, 7.55], [0.06, 0.28, 7.55], [4.1, 4.4, 9.39], [1.27, 4.12, 9.38], [5.66, 5.67, 9.53], [2.82, 2.85, 9.53], [-9.8, 6.96, 9.72], [-6.96, 7.25, 9.73], [0.08, 2.84, 11.61], [-8.43, 5.69, 11.61], [2.81, 3.05, 11.55], [-5.7, 11.15, 11.55], [-7.01, 7.16, 13.4], [-9.86, 7.04, 13.21], [-8.51, 8.52, 13.57], [-11.32, 5.68, 13.57], [1.37, 4.22, 13.62], [4.22, 4.32, 13.69], [-5.66, 8.49, 15.66], [2.82, 5.73, 15.65], [-8.7, 8.23, 15.42], [0.21, 0.28, 15.42], [4.25, 4.27, 17.05], [1.38, 4.15, 17.04], [-5.65, 11.33, 17.59], [2.8, 2.89, 17.59], [-9.92, 7.1, 17.75], [-7.25, 7.07, 17.23], [-0.15, 2.75, 7.71], [-2.98, 5.77, 7.71], [-2.75, 2.55, 7.55], [0.06, 5.96, 7.55], [-1.57, 4.4, 9.39], [-4.41, 4.12, 9.38], [-0.02, 5.67, 9.53], [-2.85, 2.85, 9.53], [1.55, 6.96, 9.72], [-1.28, 1.56, 9.73], [-5.59, 2.84, 11.61], [2.92, 5.69, 11.61], [-2.87, 3.05, 11.55], [-0.03, 5.47, 11.55], [-1.36, 1.49, 13.4], [1.5, 7.04, 13.36], [-2.84, 2.85, 13.61], [0.01, 5.7, 13.62], [-4.31, 4.2, 13.61], [-1.47, 4.33, 13.71], [-0.02, 2.84, 15.59], [-2.81, 5.66, 15.85], [-2.92, 2.72, 15.55], [0.04, 5.89, 15.54], [-1.54, 4.39, 17.68], [-4.24, 4.25, 17.39], [0.08, 5.64, 17.83], [-2.76, 2.76, 17.79], [1.83, 6.7, 17.75], [-1.25, 1.46, 17.2], [-7.07, 9.93, 30.83], [-4.42, 9.12, 30.93], [1.64, 5.07, 30.93], [2.01, 3.68, 28.72], [3.94, 5.62, 28.72], [-6.74, 8.56, 28.73], [2.57, 5.95, 26.57], [5.19, 5.25, 26.55], [-7.99, 8.93, 26.55], [-7.07, 9.93, 24.33], [-4.37, 9.15, 24.35], [1.57, 5.03, 24.35], [2.01, 3.69, 22.17], [3.9, 5.64, 22.13], [-6.69, 8.54, 22.13], [2.48, 6.09, 19.86], [-6.18, 10.83, 19.99], [-7.96, 9.02, 19.99], [0.87, 7.66, 30.83], [-2.15, 1.16, 30.93], [-1.77, 8.48, 30.93], [-1.4, 7.09, 28.72], [-5.14, 3.34, 28.72], [1.21, 6.29, 28.73], [-6.51, 3.68, 26.57], [-3.89, 2.98, 26.55], [-0.04, 6.66, 26.55], [0.87, 7.65, 24.34], [-2.09, 1.18, 24.36], [-1.86, 8.46, 24.37], [-1.4, 7.09, 22.24], [-5.19, 3.37, 22.19], [1.22, 6.29, 22.11], [-6.57, 3.79, 19.92], [-3.94, 3.02, 20.06], [-0.12, 6.88, 20.03], [-0.26, 3.11, 30.83], [-8.96, 7.98, 30.93], [-2.9, 3.93, 30.93], [-2.53, 2.54, 28.72], [-0.6, 4.48, 28.72], [0.07, 1.74, 28.73], [-1.97, 4.82, 26.57], [0.65, 4.11, 26.55], [-1.18, 2.11, 26.55], [-0.26, 3.11, 24.33], [-8.9, 8.01, 24.34], [-2.98, 3.9, 24.37], [-2.54, 2.55, 22.21], [-0.59, 4.48, 22.12], [0.08, 1.73, 22.14], [-1.9, 4.72, 19.92], [0.71, 4.0, 19.91], [-1.21, 2.15, 19.95], [-8.21, 5.38, 30.83], [-5.56, 4.57, 30.93], [0.5, 0.52, 30.93], [-4.8, 10.5, 28.72], [-8.54, 6.75, 28.72], [-7.87, 4.02, 28.73], [-9.91, 7.09, 26.57], [-7.29, 6.39, 26.55], [-3.45, 10.07, 26.55], [-8.21, 5.39, 24.33], [-5.49, 4.6, 24.37], [0.43, 0.49, 24.34], [-4.81, 10.5, 22.17], [-8.56, 6.77, 22.14], [-7.88, 4.02, 22.12], [-9.92, 7.09, 19.9], [-7.26, 6.35, 19.96], [-3.5, 10.19, 19.92], [-3.67, 6.52, 30.83], [-1.02, 5.7, 30.93], [-6.31, 7.34, 30.93], [-5.94, 5.95, 28.72], [-4.0, 7.89, 28.72], [-3.33, 5.15, 28.73], [-5.37, 8.23, 26.57], [-2.75, 7.52, 26.55], [-4.58, 5.52, 26.55], [-3.67, 6.53, 24.34], [-0.94, 5.72, 24.37], [-6.39, 7.32, 24.36], [-5.93, 5.95, 22.21], [-4.01, 7.89, 22.11], [-3.29, 5.13, 22.19], [-5.28, 8.1, 19.88], [-2.68, 7.31, 20.03], [-4.54, 5.49, 20.06]], "largest_force_eV_per_A": 0.049}, "run_times": ["structure search with the learned potential PET-MAD and D3 (180 atoms): 330 s on 16 vCPUs (Intel Xeon).", "r²SCAN+rVV10 relaxation of a slab in our DFT code, 3 runs (90 to 180 atoms): 319 to 3,357 s each on 16 vCPUs (Intel Xeon).", "r²SCAN+rVV10 single point of a slab in our DFT code, 3 runs (90 to 180 atoms): 352 to 2,058 s each on 16 vCPUs (Intel Xeon).", "r²SCAN+rVV10 relaxation of a slab in our DFT code, 2 runs (90 to 180 atoms): 232 to 342 s each on 16 vCPUs (Intel Xeon).", "r²SCAN+rVV10 single point of a slab in our DFT code, 2 runs (90 to 180 atoms): 85 to 767 s each on 16 vCPUs (Intel Xeon)."]}